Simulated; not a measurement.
{"material": "amorphous Si₆₅Mg₃₅ oxynitride with 56% N", "nominal_atomic_percent": {"Mg": 15.29, "N": 31.54, "O": 24.78, "Si": 28.4}, "how_its_cells_were_made": "The learned potential PET-MAD-S 1.6 cooled 6 melts of about 99 atoms (starting temperature 3800 to 4000 K) at 83 to 87 K/ps, with its pressure corrected to DFT's, to 45% of their starting temperature, and then to 300 K in a few ps. VASP, in r²SCAN+rVV10 without spin, then relaxed each glass's atoms and volume at 0 K. Springs kept the hot anions from pairing. So fast a quench leaves more disorder than a real glass has, and the composition may really crystallise or unmix.", "cell": "Number 5 of 6. One cell's values scatter about the glass's.", "atoms_in_the_cell": {"Mg": 15, "N": 32, "O": 25, "Si": 29}, "structure": {"method": "A learned potential's quench, last relaxed in r²SCAN+rVV10 by our DFT code.", "cubic_cell_side_angstrom": 10.479, "positions_angstrom": {"Mg": [[7.53, 4.34, 6.01], [4.66, 0.92, 2.94], [0.09, 0.53, 4.62], [9.32, 3.05, 3.71], [1.76, 4.69, 10.28], [8.61, 0.73, 2.27], [3.61, 0.84, 5.5], [2.18, 1.71, 9.69], [0.1, 7.05, 0.51], [4.71, 4.22, 5.6], [9.79, 0.49, 10.19], [6.61, 2.08, 0.38], [4.7, 1.84, 8.29], [2.31, 8.06, 8.95], [6.26, 7.48, 5.05]], "N": [[9.24, 4.73, 5.1], [3.57, 4.56, 2.89], [8.5, 3.39, 7.69], [4.4, 8.73, 9.45], [3.09, 2.91, 5.29], [6.47, 7.59, 0.49], [5.37, 2.67, 1.96], [6.79, 5.2, 2.16], [2.67, 2.26, 2.4], [6.18, 10.4, 0.62], [5.12, 0.18, 7.14], [5.6, 7.8, 3.17], [8.26, 7.44, 4.98], [4.99, 6.03, 8.96], [9.54, 4.36, 2.1], [10.19, 6.6, 6.76], [9.49, 0.66, 8.21], [0.97, 4.01, 4.01], [4.32, 6.48, 1.09], [7.6, 5.91, 8.17], [3.56, 3.78, 10.42], [0.69, 2.95, 0.34], [2.92, 7.35, 3.26], [0.18, 6.62, 3.76], [9.98, 2.19, 5.68], [1.45, 5.72, 1.54], [4.08, 3.83, 7.59], [1.25, 0.44, 0.65], [1.17, 4.25, 6.94], [8.45, 4.4, 10.38], [3.63, 9.56, 1.57], [6.13, 3.41, 9.28]], "O": [[6.87, 9.53, 5.33], [5.82, 8.0, 7.28], [8.88, 6.84, 1.26], [8.69, 1.88, 0.59], [1.78, 0.17, 5.68], [0.9, 9.13, 7.77], [2.09, 6.13, 8.64], [8.71, 9.61, 0.79], [10.2, 6.08, 9.11], [2.47, 1.84, 7.8], [8.93, 10.03, 3.73], [1.11, 9.15, 2.77], [7.54, 1.33, 6.39], [3.23, 8.72, 7.13], [8.91, 8.39, 8.38], [7.69, 2.45, 2.93], [6.25, 3.91, 4.51], [9.54, 9.6, 6.03], [1.43, 8.17, 5.31], [1.51, 8.34, 0.21], [5.83, 5.77, 6.19], [3.99, 0.89, 9.91], [3.94, 9.81, 4.12], [10.47, 1.58, 2.79], [5.45, 1.26, 4.74]], "Si": [[9.54, 3.32, 0.65], [4.1, 8.6, 3.07], [0.41, 5.19, 2.82], [1.87, 9.49, 1.31], [2.54, 3.42, 3.77], [6.04, 6.4, 7.67], [1.37, 7.82, 3.74], [4.97, 7.2, 10.18], [1.84, 9.25, 6.4], [8.95, 1.89, 7.08], [1.15, 1.83, 1.65], [0.8, 5.72, 7.74], [5.89, 6.67, 1.95], [3.88, 3.37, 1.58], [7.22, 9.1, 0.64], [8.41, 9.09, 4.91], [6.28, 0.49, 5.87], [4.73, 9.14, 7.75], [9.76, 9.62, 7.64], [9.07, 6.77, 8.07], [4.65, 4.3, 9.15], [3.04, 6.04, 2.16], [0.12, 3.79, 5.61], [2.62, 3.22, 6.95], [4.55, 10.05, 0.18], [7.65, 4.16, 8.89], [9.56, 6.4, 5.11], [8.31, 5.37, 1.35], [6.47, 3.55, 2.95]]}}, "density": {"method": "The volume that VASP's r²SCAN+rVV10 gave after the learned potential's quench.", "known_error": "It was 4% from the measured density (root mean square) in 45 oxide glasses and dense films.", "g_per_cm3": 2.93}, "thermal_conductivity": {"method": "Calculated by the harmonic theory of Allen and Feldman, in r²SCAN+rVV10 without spin, by our plane-wave PAW DFT code. That relaxed the cell's atoms again at its volume, to 0.003 eV/Å, and found its force constants by perturbation theory, at 500 eV and Γ. They were interpolated to 4×4×4 wavevectors, with the long-ranged forces of the Born charges. A mode's diffusivity sums its couplings to the others by the heat flux, and we gave that sum's delta function a Gaussian's standard deviation of 1.5 meV, which is four spacings of the lower half of the modes. The modes have Bose–Einstein statistics, and the structure is frozen at every temperature. Anharmonicity, the long free paths of sound waves, any electrons' heat and a film's interfaces are left out.", "known_error": "It usually reads low, and it failed its check on films. For about 55 bulk oxide glasses at room temperature, it gave a median 0.8 of the measured value, and 0.65 to 1.1 for eight in ten. About a quarter of those were measured as diffusivities, which we multiplied by our own heat capacities. For 19 oxide and nitride films the median was 0.8 too, but that range was 0.5 to 1.6, and it predicted the changes between one laboratory's films no better than assuming none. In–Zn and In–Ga–Zn oxides read 0.45 to 0.75, and no oxide of Hf or Zr could be checked. Other temperatures are nearly unchecked, and the cold values can be much lower still, as Si₃N₄'s was at 100 K.", "cautions": ["Some of these results are doubtful; see the notes after them."], "at_300_k_w_per_m_k": 1.23, "along_x_y_and_z_at_300_k_w_per_m_k": [1.26, 1.24, 1.2], "by_temperature_w_per_m_k": {"100 K": 0.508, "150 K": 0.784, "200 K": 0.984, "250 K": 1.13, "300 K": 1.23, "400 K": 1.37, "500 K": 1.46, "600 K": 1.51}, "notes_on_the_results": {"cautions": ["In this cell, halving or doubling the Gaussian changes the value at 100 K by 11%."]}}, "dielectric_response": {"method": "Perturbation theory in r²SCAN+rVV10 by our DFT code, on a shifted 2×2×2 mesh, with the ions' part from the harmonic modes at Γ. One soft mode can dominate that part in a cell.", "known_error": "These weren't themselves checked against measurements. In 356 oxide cells both constants were a median 2% above those of a method in VASP, whose static constant erred by about 25% against measured oxides. That one was 1.6 to 1.8 times too high for five of nine films with much La or Zr, and only 0.4 to 0.6 of the four highest measured constants, those of Nb₂O₅, SrTa₂O₆, LaLuO₃ and a bismuth borate.", "electronic_dielectric_constant": 3.39, "static_dielectric_constant": 8.14, "mean_born_charges_e": {"Mg": 2.09, "N": -2.3, "O": -1.91, "Si": 3.1}}, "run_times": ["r²SCAN+rVV10 relaxation, perturbation theory with a field and Allen–Feldman sums in our DFT code (101 atoms): 368 s on 16 vCPUs (AMD EPYC)."]}